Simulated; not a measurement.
{"property": "adsorption energy", "adsorbate": "Cl2", "adsorbate_name": "chlorine", "adsorbate_formula": "Cl2", "surface": "bare MgO(100)", "series": ["Adsorption of chlorinating gases on bare MgO(100), changing the gas", "Adsorption of Cl2 on bare oxides, changing the oxide"], "definition": "The energy of the slab with one adsorbate, less those of the relaxed clean slab and the free adsorbate, so that a negative one means binding. It has no zero-point, thermal or spin–orbit term.", "method": "Plane-wave PAW DFT, with a dipole correction and Gaussian smearing of 0.01 eV, extrapolated to none. r²SCAN+rVV10 relaxed the slabs at a cutoff of 570 eV with the Γ point. rev-vdW-DF2, RPBE-D3, HSE06-D3 and ωB97M-V are self-consistent single points on those structures, at 510 eV (570 for ωB97M-V). D3 is the dftd3 library's, with zero damping for RPBE and Becke–Johnson damping for HSE06. The free adsorbate is in a box, at Γ. The DFT code's cutoffs are the middle of a smooth edge, and its single points have its search for lower electronic states. The slab's runs have no spin, and that with the adsorbate was tested for a magnetic state.", "slab": "The slab was cut from the bulk crystal, with 3 planes, of which the lowest is held. Its back is bare and relaxed. Its cell has 48 Mg and 48 O, and one adsorbate on one side, which is 0.71 per nm².", "search": "The learned potential PET-MAD with D3 proposed poses from 80 starts and 24 further moves. DFT took a few steps in 10 trials, and went on to relax 4. The search was for the whole molecule, and didn't look for its reactions, whose products may lie much lower. Starts were put in contact, so a barrier may lie between the gas and a structure here.", "known_errors": "Against 25 measured energies of small molecules on bare MgO, TiO₂ and ZnO, r²SCAN+rVV10 passed our check. It missed them by 0.12 eV on average (20% of their mean), always binding too strongly, and changes between like cases by 0.08 eV (23%). The other methods' errors in the energies were 9% in rev-vdW-DF2, 17% in RPBE-D3, 24% in HSE06-D3 and 19% in ωB97M-V. None of those adsorbates had Cl, so this case counts as unchecked. In 76 adsorptions of molecules on silicon and, less often, its oxide and nitride, mostly weak ones, the mean differences from our values corrected to CCSD(T) were 8% (0.05 eV) for r²SCAN+rVV10, 10% for rev-vdW-DF2, 12% for ωB97M-V, 15% for RPBE-D3 and 17% for HSE06-D3. In 70 random cases, two searches that were at least as thorough as this one differed by over 0.05 eV in five (by up to 1.2 eV, or about 50%), and in a sixth only one of them found a minimum with the molecule whole. So a lower structure is missed in a few per cent or more. In 25 cases, 1.3 to 2 times the area moved the energy by 0.02 eV on average (1%), and 0.19 at most. In 27 cases on nine crystalline faces, a slab half as thick again moved it by 0.01 eV on average (1%) and 0.08 at most, but on rutile TiO₂(110) the thickness moved it by up to 0.3 eV (12%).", "adsorption_energy_eV": {"r²SCAN+rVV10": -0.75, "rev-vdW-DF2": -0.69, "RPBE-D3": -0.67, "HSE06-D3": -0.67, "ωB97M-V": -0.32}, "agreement": "The 5 functionals agree on the sign. They span 0.43 eV, or 57% of r²SCAN+rVV10's value.", "log10_of_the_desorption_rate_per_s": {"about": "Only an estimate, which takes the binding energy for the barrier. Its prefactor of 1e15 per second is assumed, and could be off by two or three powers of ten. Each 0.1 eV of error in the energy is about another, and r²SCAN+rVV10 mostly binds too strongly, so the true rate is probably higher, and may lie outside the range. A reaction may come first.", "150 °C": {"r²SCAN+rVV10": 6, "range_over_the_functionals": [6, 11]}, "300 °C": {"r²SCAN+rVV10": 8, "range_over_the_functionals": [8, 12]}}, "in_r²SCAN+rVV10": {"geometry": {"about": "A bond here is a distance within 0.4 Å of the sum of two covalent radii, or 0.3 Å with H, and a partial one within about 0.7 Å.", "binding": "Its Cl is near enough to the surface's O for a long or partial bond.", "bonds_to_the_surface": {"adsorbate Cl to surface O (which had bonds to 5 Mg)": {"ang": [2.23], "bond_index_ICOBI": [0.29]}}, "height_of_its_lowest_Cl_over_the_outermost_Mg_and_O_ang": 2.23, "its_most_changed_bonds_free_and_adsorbed_ang": {"Cl–Cl": [[1.99, 2.14]]}, "largest_move_in_the_slab_but_for_H_ang": {"Mg": 0.04}, "shortest_distance_to_its_periodic_images_ang": 11.87}, "parts_of_the_energy_eV": {"straining_the_slab": 0.08, "straining_the_adsorbate": 0.18, "joining_the_two_in_those_shapes": -1.01}, "rVV10's_term_within_the_whole_eV": -0.14, "bader_charges_e": {"net_on_the_adsorbate's_atoms": -0.32, "at_its_closest_bonds_before_and_after": {"adsorbate Cl": [0.0, -0.1], "surface O (which had bonds to 5 Mg)": [-1.74, -1.5]}}, "dipole_of_the_free_adsorbate_debye": 0.0, "shift_of_the_vacuum_level_on_adsorption_eV": 0.8, "vibrations": {"about": "Harmonic and unscaled. The slab is fixed. Modes against the surface are rough, and those under 100 cm⁻¹ aren't listed.", "free_per_cm": [554], "adsorbed_per_cm": [372, 167, 166, 122], "change_of_zero_point_energy_on_adsorption_eV": 0.02}, "structure": {"about": "In Å, from the slab's nearest atom, with z along the outward normal.", "cell_ang": [[11.866, 0.0, 0.0], [0.0, 11.866, 0.0], [0.0, 0.0, 21.0]], "adsorbate": ["Cl 0.06 0.16 2.22", "Cl 0.12 0.34 4.35"], "nearest_atoms_of_the_slab": ["O 0.00 0.00 0.00", "Mg 1.51 1.52 -0.01", "Mg -1.51 1.52 -0.02", "Mg 1.51 -1.50 -0.02", "Mg -1.51 -1.50 -0.02", "O 0.00 2.97 0.00", "O 2.96 0.01 0.00", "O -2.96 0.01 0.01", "O 0.00 -2.95 0.01", "Mg 0.00 0.01 -2.14"]}}, "orbital_levels_from_the_vacuum_eV": {"about": "A thin slab's edges differ from a thick crystal's, and may be those of either face. An empty level within 1.2 eV of the vacuum is left out.", "r²SCAN+rVV10": {"clean_slab_over_the_whole_zone": {"highest_filled": -5.45, "lowest_empty": -1.36}, "free_adsorbate": {"highest_filled": -7.58, "lowest_empty": -4.12}, "with_the_adsorbate_on_the_mesh": {"highest_filled": -6.24, "lowest_empty": -3.52, "shares_of_those_on_the_adsorbate": [0.0, 0.8]}}, "HSE06": {"clean_slab_over_the_whole_zone": {"highest_filled": -6.1, "lowest_empty": -1.22}, "free_adsorbate": {"highest_filled": -8.32, "lowest_empty": -3.57}, "with_the_adsorbate_on_the_mesh": {"highest_filled": -6.88, "lowest_empty": -3.06, "shares_of_those_on_the_adsorbate": [0.0, 0.81]}}}, "runs_below": "They are those on the slab with its adsorbate, and any that ran out of memory. The references' had like inputs, and are left out with their warnings. The first steps were stopped after six on purpose, which the DFT code can call a failure.", "run_times": ["search for poses with the learned potential PET-MAD-S 1.6.0 and D3 (98 atoms): 592 s on 16 vCPUs (AMD EPYC).", "r²SCAN+rVV10 first steps from several poses in the DFT code, 3 runs (98 atoms): 98 to 530 s each on 8 vCPUs (AMD EPYC, Intel Xeon).", "r²SCAN+rVV10 relaxation, 4 runs (98 atoms): 101 to 158 s each on 8 vCPUs (AMD EPYC).", "r²SCAN+rVV10 forces at displaced structures, for vibrations, in the DFT code (98 atoms): 186 s on 8 vCPUs (AMD EPYC).", "r²SCAN+rVV10 single point (98 atoms): 119 s on 8 vCPUs (AMD EPYC).", "rev-vdW-DF2 and RPBE single points (98 atoms): 36 s on 8 vCPUs (Intel Xeon).", "HSE06 single point (98 atoms): 237 s on 8 vCPUs (AMD EPYC).", "ωB97M-V single point (98 atoms): 2,296 s on 8 vCPUs (Intel Xeon)."]}